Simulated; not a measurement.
{"formula": "CO2", "space_group": "R-3c", "property": "effective masses", "method": {"name": "r²SCAN+rVV10 without spin–orbit coupling or phonons, as the bare bands' conductivity masses, averaged over each edge's carriers at 300 K", "program": "The DFT code and BoltzTraP2 26.3.1"}, "notes": ["A carrier's mass is the harmonic mean over directions.", "The distance to the next band is the least at one k-point, among the states within 0.1 eV of the edge.", "Coordinates of k are in the reciprocal axes of the conventional cell.", "The remaining notes are on the crystal's structure and ground state.", "In a crystal of molecules, the gap in r²SCAN+rVV10 was typically 35 to 45% narrower than by G₀W₀ in our tests."], "caution": "Some of these results are doubtful; see the notes after them.", "values": {"electron_mass_mₑ": 0.7, "electron_density_of_states_mass_mₑ": 0.7, "effective_density_of_conduction_states_at_300_K_per_cm3": 1.5e+19, "conduction_bottom_at": "Γ", "distance_to_the_next_conduction_band_eV": 0.79, "hole_mass_mₑ": 8.6, "hole_masses_by_direction_mₑ": {"in the ab plane": 9.0, "along c": 7.9}, "hole_density_of_states_mass_mₑ": 12, "effective_density_of_valence_states_at_300_K_per_cm3": 1.1e+21, "valence_top_at": "zone-boundary point k = (0, 0.5, 1)", "distance_to_the_next_valence_band_eV": 0.0}, "structure": {"cell": {"a": 9.672, "c": 11.963}, "sites": [["C", "6b", 0, 0, 0], ["C", "18e", 0.253, 0, 0.25], ["O", "12c", 0, 0, 0.097], ["O", "36f", 0.0168, 0.4775, 0.8785]], "relaxed_in": "r²SCAN+rVV10", "starting_structure": "a calculated one from the Materials Project"}, "ground_state": {"method": "r²SCAN+rVV10", "program": "dft", "energy_above_hull_meV_per_atom": 10, "magnetic_order": "none"}, "notes_on_the_results": {"notes": ["The remaining notes are on the crystal's structure and ground state.", "The crystal lies 10 meV per atom above another structure of this formula, a measured one (COD 9007643) in space group Pa-3."], "on_the_method": {"known_error": "We have no test on crystals of molecules or on bands as narrow as its holes', whose masses depend strongly on the functional, and whose real carriers often hop as small polarons."}}, "run_times": {"this_property": ["r²SCAN+rVV10 single point with band energies, 5 runs (24 atoms, 32 k-points): from 6 s (bands at 28 k-points) to 26 s (bands at 320 k-points) on 16 vCPUs (Intel Xeon), summing to 1.7 min.", "BoltzTraP2, band interpolation and Boltzmann transport (24 atoms, 10 bands, 308 irreducible k-points): 6 s on 4 vCPUs (AMD EPYC).", "Together these used 27 vCPU-minutes."]}}